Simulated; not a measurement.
{"formula": "Ni2RuZn", "space_group": "P4/mmm", "property": "magnetic ground state among collinear orders", "method": {"name": "r²SCAN", "program": "dft", "known_error": "On metals of V to Ni other than oxides and halides in our tests, it told rightly whether a magnet has a net moment or is an antiferromagnet in 82 of 96, made strong magnets' net moments 14% too large on average, and gave moments to 13 of 22 that have no magnetic order. Its competing phases and elements may have used any of our builds. Put on one zero, their energies agreed within 0.13 meV per atom in nine of ten, but about one magnetic run in fifty ended in another state."}, "notes": ["The moments are spins alone, and a site's is that within a sphere whose radius is about 0.4 of its atom's shortest bond.", "Plain r²SCAN's moments in the antiferromagnetic metals that we tested were about right where the measured ones are large, but 1 to 2 μB too high where those are about 2 μB or less. Plain r²SCAN also gives moments, small or large, to many metals that have no magnetic order."], "caution": "Some of these results are doubtful; see the notes after them.", "values": {"magnetic_order": "antiferromagnetic", "kind_of_order_is_decided_in_this_method": false, "net_moment_μB_per_formula_unit": 0.0, "site_moments_μB": {"Ni": [0.4, -0.4], "Ru": [0.48, -0.48]}, "list_of_orders": [{"order": "the ground state's order (spins opposed in all of the Ni–Ni pairs at 3.50 Å)", "energy_meV_per_magnetic_atom": -0.5}, {"order": "no moments", "energy_meV_per_magnetic_atom": 0}]}, "structure": {"cell": {"a": 2.586, "c": 7.098}, "sites": [["Ni", "2g", 0, 0, 0.2523], ["Ru", "1c", 0.5, 0.5, 0], ["Zn", "1d", 0.5, 0.5, 0.5]], "relaxed_in": "r²SCAN", "starting_structure": "a calculated one from the Alexandria database"}, "ground_state": {"method": "r²SCAN", "program": "dft", "energy_above_hull_meV_per_atom": 92}, "notes_on_the_results": {"notes": ["By their coarse meshes of k-points, the list's energies can be several meV off.", "The magnetic order is undecided, since the lowest states are too close to rank with confidence. The values are for one of them. Spins are parallel out to 2.59 Å, and opposed in all of the Ni–Ni pairs at 3.52 Å and in none at 3.58 Å. The spins form (001) layers 1.8 to 3.5 Å apart, three up and three down. DFT often gives a metal weak moments that the real one lacks, so this one's may not be real.", "This is the lowest state found from 15 collinear starts. The list's distances and energies, per Ni or Ru atom, are from rougher runs with fewer k-points, on the structure relaxed from parallel spins. With the two compared states relaxed and with the full k-points, this state lies 3.5 meV per Ni or Ru atom below the state without moments.", "The ground state leaves out spin–orbit coupling, which is strong on Ru, and can change or remove the moments, and with them the order and any gap."]}}